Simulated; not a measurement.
{"formula": "AgIn2SbTe2", "space_group": "Cmc2_1", "property": "point defect", "of": {"defect": "O on Sb's site"}, "method": {"name": "HSE06 supercell at one k-point, with the atoms held where r²SCAN+rVV10 left them after a search in PBEsol, and corrected for its size", "program": "VASP 6.6.1, with our DFT code for the band gap and the permittivities, and pydefect 0.10.1 for the correction"}, "notes": ["Only the nearest neighbours are listed, so longer bonds may be left out.", "The remaining notes are on the crystal's structure and ground state.", "r²SCAN+rVV10 puts Cu's and Ag's filled d levels too high, so such a compound's gap is typically 0.6 to 1.1 eV too narrow, and can close."], "caution": "Some of these results are doubtful; see the notes after them.", "structure": {"cell": {"a": 13.727, "b": 7.895, "c": 7.571}, "sites": [["Ag", "4a", 0, 0.1789, 0], ["In", "8b", 0.154, 0.3202, 0.4859], ["Sb", "4a", 0, 0.1376, 0.3532], ["Te", "8b", 0.168, 0.3369, 0.8666]], "relaxed_in": "r²SCAN+rVV10", "starting_structure": "a calculated one from the Alexandria database"}, "values": {"host_band_gap_eV": 0.47, "stable_charges": [1, -1], "further_charges_may_be_stable": true, "transition_levels": [{"charges": "+1/-1", "above_valence_band_eV": 0.25, "below_conduction_band_eV": 0.22}]}, "ground_state": {"method": "r²SCAN+rVV10", "program": "our DFT code", "energy_above_hull_meV_per_atom": 85, "magnetic_order": "none"}, "notes_on_the_results": {"notes": ["Charges from +1 to −3 were calculated, in a supercell of 48 atoms whose images lie 10.9 Å apart. There, at one mean-value k-point, away from Γ, VASP relaxed 21 defect structures with PBEsol, and then, with r²SCAN+rVV10, the best at each charge that the defect held. A relaxation stops, often at its first step in the second functional, once it is predicted to gain under 4 meV more in the first or 8 meV in the second, and that gain is counted. One that runs out of steps may have up to 50 meV left. The size correction (after Kumagai and Oba) uses a static permittivity of 13.1 to 16.0 by axis, from our DFT code's perturbation theory with r²SCAN. That functional gives this crystal a direct gap of only 0.37 eV, so the permittivity is a rough one, from a coarse k-mesh that avoids the points of high symmetry.", "VASP then ran HSE06 on five of the defect's structures and on the perfect cell, with the atoms held. Those are the states that were stable in r²SCAN or might become so, and the hybrid hasn't tested any other charge. The valence-band top is the perfect cell's highest level, moved by r²SCAN's step from its k-point to the true top, and the gap of 0.5 eV is HSE06's by our DFT code. These values leave out spin–orbit coupling, which narrows the ground state's gap by 0.08 eV.", "As the Fermi level rises through the gap, the defect's charge goes from +1 to −1. (+1/−1) lies 0.25 eV above the valence-band top and 0.22 eV below the conduction-band bottom. It takes more than one electron at once, but there the charge 0 lies 0.07 eV higher, so near that a negative U isn't shown.", "Counting from the valence-band top, the study from r²SCAN+rVV10's energies, in the same gap, has (+1/−1) at 0.18 eV.", "At a charge of +1, it has 2 In at 2.12 Å and 2 Ag at 2.35 to 2.73 Å, where Sb had 2 Ag at 2.69 to 2.73 Å and 2 In at 2.75 Å, and lies 0.7 Å off the site, and one Ag atom has moved 0.7 Å towards the defect's site. At a charge of −1, it has 2 In at 2.05 to 2.23 Å and 2 Ag at 2.32 to 2.44 Å, where Sb had 2 Ag at 2.69 to 2.73 Å and 2 In at 2.75 Å, and lies 0.7 Å off the site, and one In atom has moved 1.1 Å towards the defect's site."], "on_the_method": {"known_error": "Twenty donors' levels were 0.13 eV from measured ones on average, but the eight deeper than 0.1 eV were 0.3 off and the worst 1.2."}}, "run_times": {"this_property": ["Our DFT code, r²SCAN single point, 2 runs (12 atoms): 17 s (3×3×3 k-mesh) and 32 s (96 k-points) on 4 vCPUs (AMD EPYC).", "Our DFT code, r²SCAN single point with band energies (12 atoms, 72 k-points, bands at 76 k-points): 24 s on 16 vCPUs (AMD EPYC).", "Our DFT code, r²SCAN single point with band energies, 5 runs (12 atoms, 72 k-points): from 34 s (bands at 7 k-points) to 37 s (bands at 10 k-points) on 4 vCPUs (AMD EPYC), summing to 2.9 min.", "Our DFT code, HSE06 single point with band energies, 2 runs (12 atoms, 36 k-points): 3.8 min (bands at 4 k-points) and 5.8 min (bands at 3 k-points) on 16 vCPUs (Intel Xeon).", "Our DFT code, HSE06 single point (12 atoms, 36 k-points): 4.2 min on 16 vCPUs (Intel Xeon).", "Our DFT code, r²SCAN single point with band energies (12 atoms, 60 k-points, bands at 4 k-points): 22 s on 4 vCPUs (Intel Xeon).", "Our DFT code, r²SCAN DFPT permittivity and Born charges with their ground state (12 atoms, 3×3×3 k-mesh): 3.1 min on 16 vCPUs (AMD EPYC).", "Our DFT code, r²SCAN DFPT Γ-point phonons with their ground state (12 atoms, 3×3×3 k-mesh): 54 min on 16 vCPUs (Intel Xeon).", "pydefect, finite-size charge corrections, 26 runs: 2 to 3 s each on 4 vCPUs, summing to 56 s.", "Its runs, timed or not, include those on the perfect crystal, and the semilocal search for the defect's structures."]}}